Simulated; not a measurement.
{"formula": "Cr2AlC", "space_group": "P6_3/mmc", "property": "relaxed structure and formation energy", "method": {"name": "r²SCAN", "program": "dft", "known_error": "On magnetic metals in our tests, it missed measured formation enthalpies by 0.08 eV per atom and volumes by 2% on average."}, "notes": ["A learned potential took the relaxation's first steps, and DFT finished it. No distortion of lower symmetry was looked for, except any that an order of spins or orbitals brings, so the crystal may be unstable against one.", "The hull is built from a list of measured and predicted phases of these elements, in the same method. Most of those were relaxed by a learned potential and then loosely by DFT, which in a few left the potential's cell as it was.", "In our tests the cohesive energies of 22 transition metals missed by 0.4 eV per atom on average, and a compound carries its elements' errors in proportion.", "The states at the Fermi level are averaged over about 0.1 eV.", "Our list of phases has no other structure of this formula, so none was compared.", "r²SCAN puts the magnetic metals Cr, Fe and Co too low in energy beside many of their compounds, so one that has been made can seem unstable, most of all where that element is among its competing phases. In our tests, the formation energies of CoSb, Co₂P, Zr₂Co, HfCo₂, FeGe, FeSi and Cr₃Si lay about 0.1 to 0.2 eV per atom above measured ones, but those of Pt's alloys with Cr or Fe (CrPt₃, FePt, FePt₃ and Fe₃Pt) lay about as far below.", "r²SCAN can give a metal moments that are too large, or that the real one lacks, and can choose the wrong order."], "caution": "Some of these results are doubtful; see the notes after them.", "values": {"formation_energy_eV_per_atom": -0.131, "energy_above_hull_meV_per_atom": 0, "cohesive_energy_eV_per_atom": 4.68, "band_gap_eV": 0.0, "states_at_fermi_level_per_eV_per_atom": 0.43, "unenhanced_sommerfeld_coefficient_mJ_per_K2_per_mol_of_atoms": 1.03, "density_g_per_cm3": 5.27, "volume_Å3_per_atom": 11.27, "magnetic_order": "antiferromagnetic", "kind_of_order_is_decided_in_this_method": true, "net_moment_μB_per_formula_unit": 0.0, "dimensions_of_bonding": 3, "is_polar": false, "nearest_neighbours_Å": {"Cr–C": 1.98, "Cr–Al": 2.67}, "neighbours": {"Cr": "3 C at 1.98 Å, 3 Al at 2.67 Å and 9 Cr (3 at 2.74 and 6 at 2.85 Å)", "Al": "6 Cr at 2.67 Å and 6 Al at 2.85 Å [anticuboctahedron]", "C": "6 Cr at 1.98 Å [CCr₆ octahedron]"}, "lowest_mixture_of_other_formulas": [{"formula": "CrAl", "space_group": "Pm-3m", "share_of_atoms": 0.5, "formation_energy_eV_per_atom": -0.232, "structure_is_by_analogy": true}, {"formula": "Cr3C2", "space_group": "Pnma", "share_of_atoms": 0.417, "formation_energy_eV_per_atom": -0.004, "structure_is_from": "the Materials Project"}, {"formula": "C", "share_of_atoms": 0.083}], "energy_above_that_mixture_meV_per_atom": -14}, "measured": ["Measurements find no magnetic order, down to 2 K, by magnetic susceptibility (Liu et al., Physical Review B, 2014).", "The measured bulk modulus is 165 GPa, by compression in a diamond-anvil cell (Manoun et al., Physical Review B, 2006).", "The measured Debye temperature is 644 K, from the mean speed of sound, on a polycrystal (Hettinger et al., Physical Review B, 2005).", "The measured resistivity is 74 μΩ cm, at room temperature (quoted on the web site research.coe.drexel.edu).", "The measured Sommerfeld coefficient is 17.15 mJ/K² per mole of formula units, on a polycrystal (quoted by Champagne et al., The Journal of Physical Chemistry C, 2020).", "Measured: Sommerfeld coefficient 4.29 mJ/(K² mol of atoms) (on a polycrystal).", "Measured: Sommerfeld coefficient 3.78 mJ/(K²·mol of atoms) (Cr2AlC type, specific heat).", "Measured: band gap 0 eV (MAX phase, a metal, no gap).", "Measured: density 5.24 g/cm³ (theoretical density from lattice parameters).", "Measured: density 5.24 g/cm³ (theoretical (X-ray) density).", "Measured: density 5.1 g/cm³."], "structure": {"cell": {"a": 2.852, "c": 12.795}, "sites": [["Cr", "4f", "1/3", "2/3", 0.5857], ["Al", "2c", "1/3", "2/3", 0.25], ["C", "2a", 0, 0, 0]], "relaxed_in": "r²SCAN", "before_relaxation": {"source": "a calculated one from the Materials Project", "space_group": "P6_3/mmc", "cell": {"a": 2.825, "c": 12.601}, "sites": [["Cr", "4f", "1/3", "2/3", 0.5851], ["Al", "2c", "1/3", "2/3", 0.25], ["C", "2a", 0, 0, 0]]}}, "notes_on_the_results": {"notes": ["The formation energy is relative to antiferromagnetic bcc Cr, fcc Al and graphite.", "The relaxed crystal is itself among the listed phases, one from the Materials Project, and the Materials Project or the COD lists a sample in its space group.", "In its magnetic order, a distortion strains the crystal by up to 0.2% and shifts atoms by up to 0.04 Å, which is averaged out in the structure that is given."]}, "run_times": {"relaxation_and_ground_state": ["r²SCAN single point, 13 runs (8 atoms): from 3 s (588 k-points, light settings) to 2.4 min (588 k-points, spin-polarised, light settings) on 4 vCPUs, summing to 6.5 min.", "r²SCAN single point, 8 runs (16 atoms, spin-polarised): from 10 s (294 k-points, light settings) to 28 s (504 k-points) on 16 vCPUs (AMD EPYC), summing to 2.3 min.", "r²SCAN relaxation, 5 runs (spin-polarised): from 21 s (8 atoms, 507 k-points, 5 steps) to 77 s (16 atoms, 216 k-points, 7 steps) on 16 vCPUs, summing to 4.2 min.", "r²SCAN single point with band energies (16 atoms, 504 k-points, bands at 222 k-points, spin-polarised): 83 s on 16 vCPUs (AMD EPYC).", "Together these used 2.5 vCPU-hours."]}}